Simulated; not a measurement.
{"formula": "Pd2VTe6", "space_group": "Pnnm", "property": "band gap", "method": {"name": "HSE06, without phonons or spin–orbit coupling", "program": "dft", "known_error": "In our tests HSE06 left no gap in two magnets that are measured to have one of about 1 eV or more."}, "notes": ["The calculation keeps the crystal's symmetry, so it could miss a gap that needs orbitals or charges to order, or atoms to pair.", "The remaining notes are on the crystal's structure and ground state.", "r²SCAN+rVV10 can give a metal moments that are too large, or that the real one lacks, and can choose the wrong order."], "values": {"band_gap_eV": 0.0}, "structure": {"cell": {"a": 5.376, "b": 7.03, "c": 11.908}, "sites": [["Pd", "4e", 0, 0, 0.1717], ["V", "2c", 0, 0.5, 0], ["Te", "4g", 0.2683, 0.1724, 0], ["Te", "8h", 0.2219, 0.1858, 0.3461]], "relaxed_in": "r²SCAN+rVV10", "starting_structure": "a calculated one from the Alexandria database"}, "ground_state": {"method": "r²SCAN+rVV10", "program": "dft", "energy_above_hull_meV_per_atom": 80, "band_gap_eV": 0.0, "band_gap_with_spin_orbit_eV": 0.0, "magnetic_order": "antiferromagnetic"}, "run_times": {"this_property": ["HSE06 single point with band energies (36 atoms, 4 k-points, bands at 11 k-points, spin-polarised): 3.6 min on 32 vCPUs (Intel Xeon).", "PBEsol+U single point, 6 runs (36 atoms, 4 k-points, spin-polarised): 38 to 47 s each on 4 vCPUs (Intel Xeon), summing to 4.2 min.", "PBEsol+U search for the lowest filling of the orbitals (36 atoms, 4 k-points, spin-polarised, light settings): 3.0 min on 4 vCPUs (Intel Xeon).", "HSE06 single point with band energies (36 atoms, 4 k-points, bands at 11 k-points, spin-polarised): 23 min on 32 vCPUs (Intel Xeon).", "Together these used 15 vCPU-hours."]}}